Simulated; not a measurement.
{"material": "amorphous In₂O₃", "defect": "Hf in place of In", "method": "These results are calculated by density functional theory, in the hybrid HSE06 unless a key names another functional. The film is modelled by 6 periodic cells, with no surface, which were chosen from 8 for a low energy and a wide gap. First the learned potential PET-MAD-S 1.6 quenched them from the melt at about 60 K/ps, with springs to keep hot anions from pairing. r²SCAN then aged each by keeping whichever of over 100 local disturbances lowered it, and r²SCAN+rVV10 relaxed it to zero stress. Plain r²SCAN then relaxed its atoms once more. Each site is a random In atom of a cell. The film only relaxes about the defect, and isn't melted or annealed with it, so an impurity that was there during growth may be bonded otherwise. Our plane-wave PAW DFT code relaxed each charge at fixed volume and spin, first in r²SCAN (500 eV) from distorted starts and from the neighbouring charges' structures, and then in HSE06 (450 eV) from the best of those, at the k-point (¼, ¼, ¼), with Γ too for the band edges. Spin–orbit coupling and zero-point motion are left out. Charged cells have Kumagai and Oba's correction, and vertical levels that of Gake et al., both in our own code, with the film's dielectric constants from perturbation theory in r²SCAN, at Γ in one to three of its cells.", "known_error": "In our tests, mostly on vacancies, H and main-group guests in oxides and nitrides, a site's thermodynamic level in HSE06 moved by 0.05 eV in VASP at the same structures (root mean square), by 0.2 in a cell four times as large, and by 0.2 with 60% more starts, which moved a mean of six sites by 0.1. Most hardly moved, and a few by 1 eV or more. Those starts moved HSE06's vertical levels by 0.4 eV, and formation energies in both HSE06 and r²SCAN by 0.2, apart from two sites in Si₃N₄. Where we compared them, HSE06's gaps of such cells lay from about 1.5 eV under measured ones (SiO₂ and AlN) to about 1 over (Nb₂O₅), so whether a level near an edge is in a real film's gap isn't settled.", "check_against_measurements": "In HSE06, eleven vertical levels in amorphous oxides were 0.9 eV from measured absorption, photoemission and detrapping energies (root mean square), which misses our bar of 0.6, though an absorption also has the attraction that these leave out. The error in a change was 1.2 eV, against 2.1 for predicting none. HSE06's thermodynamic levels in two silicate glasses failed against redox potentials in melts: under 80% of pairs were in order, and changes were worse than predicting none. A melt compensates each charge and these cells don't, and the errors follow the defect's charge, by about 1 eV for each unit.", "definitions": "A level is the Fermi level at which two relaxed charges are equal in energy, whatever barrier lies between them. A vertical level keeps the atoms of its first charge, and has no attraction between electron and hole. Each method's edges are its own highest filled and lowest empty levels of the same cell with nothing added. They can be tail states, and they and the film's own traps can lie on the miscoordinated atoms that a fast quench leaves. U is the level at which a charge gains an electron less that at which it loses one. It is given only at sites where every carrier is on or beside the defect, and the spin on the Hf changes in both steps with no bond between anions made or broken, so its mean needn't be the difference of the mean levels. A carrier counts as spread if under about half of it lies in a sphere of 15 atoms' volume. So small a cell can't hold a shallow, hydrogen-like state. A state with no unpaired electron is spin-restricted. Each method has its own state of each charge, which is the lowest that it found, except that one with a spread carrier has to be 0.7 eV lower to count, and one with a carrier trapped elsewhere 0.5 eV. Charges that weren't tried can be lower, as the film itself can trap further carriers. A bond is any contact within 0.45 Å of the covalent radii's sum that no third atom bridges at over 80°. Formation energies have the Fermi level at the method's own valence edge, and exchange atoms with hcp Hf and tetragonal In. They leave out what the glass itself gained, where undoing the defect shows a gain. If the Hf held all the change, its formal valence would be the charge plus 3. An atom's spin or share is that in its Voronoi cell.", "charges_tried": ["+1", "0", "−1"], "site": "3 of 6", "place_angstrom": [9.76, 3.06, 2.04], "bonds_of_the_In_that_was_there_in_r2scan": "O at 2.04, O at 2.07, O at 2.12, O at 2.14, O at 2.34 Å", "the_host_cells_atoms_by_number_of_bonds_in_r2scan": {"In": {"5": 12, "6": 27, "7": 3}, "O": {"3": 9, "4": 54}}, "structure_before_relaxing_made_from_the_r2scan_host": {"lattice_angstrom": [[11.157, -0.24, 0.018], [-0.244, 11.034, -0.193], [0.017, -0.194, 11.084]], "positions_angstrom": {"In1": [0.47, 8.95, 3.51], "In2": [3.55, 8.64, 10.26], "In3": [1.09, 5.48, 7.4], "In4": [9.21, 4.5, 9.95], "In5": [7.95, 6.46, 6.85], "In6": [1.01, 10.67, 9.83], "In7": [0.74, 6.39, 1.38], "In8": [0.86, 4.03, 4.41], "In9": [8.56, 1.21, 9.35], "In10": [11.67, 1.39, 7.48], "In11": [6.11, 6.5, 10.21], "In12": [6.25, 3.25, 8.93], "In13": [3.61, 3.58, 2.26], "In14": [5.99, 6.28, 3.59], "In15": [4.14, 3.35, 5.49], "In16": [9.55, 10.64, 0.84], "In17": [5.46, 0.88, 3.47], "In18": [9.49, 3.65, 6.98], "In19": [9.84, 6.18, 4.03], "In20": [6.58, 3.97, 1.04], "In21": [2.51, 0.36, 5.22], "In22": [7.52, 0.49, 6.23], "In23": [6.46, 9.7, 0.56], "In24": [8.75, 7.3, 1.02], "In25": [5.17, 8.95, 5.55], "In26": [7.95, 8.87, 3.91], "In27": [1.12, 2.9, 10.88], "In28": [4.37, 0.89, 0.36], "In29": [7.74, 9.24, 8.67], "In30": [1.61, 0.7, 2.09], "In31": [5.0, 0.0, 8.32], "In32": [10.63, 7.41, 9.22], "In33": [3.22, 5.49, 10.63], "In34": [4.6, 6.03, 7.37], "In35": [2.7, 6.57, 4.72], "In36": [7.37, 3.56, 4.64], "In37": [2.17, 9.01, 7.15], "In38": [3.51, 8.71, 2.14], "In39": [10.11, 0.87, 4.12], "In40": [3.2, 2.87, 8.47], "In41": [10.21, 9.56, 6.38], "O42": [4.48, 7.74, 3.77], "O43": [10.48, 7.41, 2.28], "O44": [2.34, 7.29, 11.41], "O45": [11.59, 2.15, 3.17], "O46": [0.45, 10.48, 7.79], "O47": [2.77, 2.06, 6.6], "O48": [2.87, 4.49, 3.97], "O49": [7.67, 5.64, 0.16], "O50": [9.03, -0.25, 7.83], "O51": [0.63, 6.06, 5.23], "O52": [3.76, 10.48, 6.22], "O53": [8.0, 10.67, 10.46], "O54": [8.98, 1.17, 2.35], "O55": [1.64, 1.67, 9.26], "O56": [5.71, 4.85, 5.12], "O57": [0.26, 1.12, 0.41], "O58": [8.79, 10.46, 4.99], "O59": [6.82, 1.4, 8.03], "O60": [1.27, 7.44, 8.21], "O61": [9.19, 7.98, 7.71], "O62": [7.86, 4.43, 8.14], "O63": [9.8, 8.12, 4.79], "O64": [3.57, 1.82, 3.9], "O65": [5.04, 8.04, 0.63], "O66": [2.92, 9.96, 8.8], "O67": [5.2, 10.19, 10.09], "O68": [8.83, 2.22, 5.49], "O69": [5.4, 2.26, 1.7], "O70": [1.91, 7.46, 2.98], "O71": [3.68, 7.68, 6.34], "O72": [5.12, 5.07, 2.12], "O73": [2.73, 2.16, 1.0], "O74": [2.94, 5.16, 6.44], "O75": [2.05, 4.72, 1.01], "O76": [7.92, 3.87, 2.69], "O77": [4.59, 1.72, 9.54], "O78": [6.85, 7.59, 5.31], "O79": [4.83, 3.87, 7.57], "O80": [2.47, 10.46, 0.33], "O81": [7.9, 6.83, 2.96], "O82": [4.1, 6.83, 9.28], "O83": [-0.35, 10.62, 2.59], "O84": [10.3, 5.34, 8.24], "O85": [6.23, 9.78, 7.26], "O86": [6.24, 10.34, 4.36], "O87": [10.07, 2.36, 8.57], "O88": [10.81, 4.73, 2.88], "O89": [7.68, 2.82, 10.48], "O90": [2.0, 4.4, 9.26], "O91": [10.4, 3.61, 0.18], "O92": [8.73, 5.08, 5.48], "O93": [10.6, 9.11, 10.46], "O94": [0.36, 3.59, 6.43], "O95": [6.38, 6.82, 8.09], "O96": [7.57, 8.02, 10.38], "O97": [6.04, 2.02, 5.14], "O98": [8.12, 9.28, 1.8], "O99": [5.14, -0.52, 1.96], "O100": [1.11, 9.32, 5.44], "O101": [5.18, 4.52, 10.42], "O102": [0.42, 0.77, 5.58], "O103": [10.32, 6.18, 10.9], "O104": [2.32, 10.29, 3.16], "Hf105": [9.76, 3.06, 2.04]}}, "gap_in_hse06_ev": 2.2, "gap_in_r2scan_ev": 1.2, "levels": [{"charges": "+1/0", "above_valence_edge_in_hse06_ev": null, "below_conduction_edge_in_hse06_ev": null, "notes_on_hse06": ["Here there is no value, as a carrier is spread over the cell at charge 0."]}, {"charges": "0/−1", "above_valence_edge_in_hse06_ev": null, "below_conduction_edge_in_hse06_ev": null, "notes_on_hse06": ["Here there is no value, as a carrier is spread over the cell at charge 0 and −1."]}], "states_in_hse06": [{"charge": "+1", "unpaired_electrons": 0, "lowest_of_the_charges_tried_at_fermi_levels": "throughout the gap", "formation_energy_in_r2scan_ev": -7.18, "correction_included_in_hse06_ev": 0.24, "bonds_of_the_added_Hf": "O at 1.96, O at 2.00, O at 2.02, O at 2.08, O at 2.14 Å", "unpaired_electrons_tried_in_either_method": [0], "starts": {"HSE06": 1, "r²SCAN": 6}, "largest_force_ev_per_angstrom": 0.023, "relaxed_positions_of_atoms_that_moved_over_0.15_angstrom": {"O45": [11.48, 2.24, 3.12], "O76": [8.02, 3.77, 2.61], "O102": [0.52, 0.93, 5.5]}}, {"charge": "0", "unpaired_electrons": 1, "carriers": "some spread over the cell", "bonds_of_the_added_Hf": "O at 1.96, O at 2.00, O at 2.02, O at 2.08, O at 2.14 Å", "atoms_with_most_spin": [{"atom": "In38", "spin": 0.02, "from_the_added_atom_angstrom": 7.3, "bonds": "O at 2.11, O at 2.21, O at 2.22, O at 2.25, O at 2.32, O at 2.44 Å"}], "unpaired_electrons_tried_in_either_method": [1], "starts": {"HSE06": 2, "r²SCAN": 8}, "largest_force_ev_per_angstrom": 0.025, "relaxed_positions_of_atoms_that_moved_over_0.15_angstrom": {"O45": [11.48, 2.24, 3.12], "O76": [8.02, 3.76, 2.61], "O102": [0.52, 0.93, 5.5]}}, {"charge": "−1", "unpaired_electrons": 0, "carriers": "some spread over the cell", "bonds_of_the_added_Hf": "O at 1.96, O at 2.00, O at 2.02, O at 2.08, O at 2.14 Å", "unpaired_electrons_tried_in_either_method": [0, 2], "starts": {"HSE06": 2, "r²SCAN": 11}, "largest_force_ev_per_angstrom": 0.031, "relaxed_positions_of_atoms_that_moved_over_0.15_angstrom": {"O45": [11.48, 2.24, 3.11], "O76": [8.02, 3.77, 2.61], "O102": [0.52, 0.93, 5.5]}}]}